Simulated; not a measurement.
{"title": "Selective deposition: the packing of a layer of SiMe₃(NMe₂) [(dimethylamino)trimethylsilane] on amorphous SiO₂ with 4.1 F per nm²", "series": [{"series": "Selective deposition: a layer of SiMe₃(NMe₂) [(dimethylamino)trimethylsilane] on each surface", "what_changes": "the surface"}, {"series": "Selective deposition: a layer of each inhibitor on amorphous SiO₂ with 4.1 F per nm²", "what_changes": "the inhibitor"}], "layer": "a layer of SiC₃H₉ and C₂H₆N from SiMe₃(NMe₂), held by Si–O bonds, in which each molecule has opened one of the face's own bonds", "equation": "SiMe₃(NMe₂) → SiC₃H₉* + C₂H₆N*", "notation": "A star marks what is bound to the surface. The bonds to the face that are named or listed are only those of each molecule's largest fragment.", "method": {"slab": "The slab was cut from a glass that the learned potential PET-MAD-S 1.6 quenched from the melt, and that r²SCAN+rVV10 relaxed to zero stress. Its lower part is held, and the cut bonds there are capped with H or OH. That potential chose which silanols to condense, and annealed the top, and r²SCAN+rVV10 then chose among several forms. F took the place of every silanol's OH, and one Si bears two. For this record DFT relaxed all but the 34 held atoms of the slab's 95 (Si₂₉H₆O₅₄F₆), in a periodic cell of 12.05 by 12.04 Å at 91° (1.45 nm²) that is 27.5 Å high.", "dft": "Plane-wave PAW DFT, with a cutoff of 570 eV (around which the plane waves fade out), the Γ point alone, Gaussian smearing of 0.01 eV and a dipole correction. Each gas is one molecule in a box, at the same cutoff. Structures were converged on r²SCAN+rVV10's own forces, nearly always to 0.04 eV/Å, and to 0.1 unless a doubt says otherwise, by our optimiser, in which a learned potential only chooses the next point. Each energy is then a single point with a search for lower electronic states, magnetic ones included. The values in HSE06-D3(BJ), optB88-vdW, rev-vdW-DF2 and ωB97M-V are such single points on r²SCAN+rVV10's structures, and not those methods' own minima or saddles.", "form": "Its form is the product of a first reaction on the clean face: scission of its Si–NMe₂ bond. Each molecule adds across a bond of the face's, which opens. The first takes the best of those, which may be a strained one.", "search": "Molecules were added one at a time, from 167 starts in all, which the potential PET-MAD (PET-MAD-S 1.6, learned from r²SCAN without spin), with D3(BJ) added, relaxed and ranked. In that search each took the lowest site that was left, and the earlier ones kept theirs, though DFT may have preferred other sites at each coverage. The best were also annealed from 450 K with a second learned potential. At each listed coverage DFT took a few steps from the best few of each search, and relaxed the lowest. A lower packing may exist."}, "known_errors": ["This method's transition states missed our check against measurements: r²SCAN+rVV10 put 18 of 19, mostly of small molecules on silicon and metals, lower against the gas than experiments do, and was off by 0.38 eV on average (76% of their mean size, or 3.7 decades in a rate at 250 °C), and rev-vdW-DF2 by 0.30 eV (59%). A second check judged r²SCAN+rVV10's mean errors by pass marks that we fixed beforehand. Its measurements are mostly of small molecules, and its desorptions mostly of weakly bound ones, near 200 K. The 55 free-energy barriers to desorption from metals were 22% off, mostly too high, which passes, but is no better than guessing one value for all (rev-vdW-DF2 was 30% off, mostly too low, and misses). Without Au and Ag r²SCAN+rVV10's error is 32%, which would miss. The 31 on bare oxides and graphite were 18% off, which passes (rev-vdW-DF2 was 29% off, and misses). The 20 prefactors of desorption were 1.5 decades off, mostly too high, which only just passes, but is no better than guessing one value for all. The 16 free-energy barriers to a first reaction on metals were 26% off, mostly too low, which misses (rev-vdW-DF2 was 26% off, mostly too low, and misses). The 14 free-energy barriers to a layer's decomposition on metals were 51% off, mostly too high, which misses, and is no better than guessing one value for all (rev-vdW-DF2 was 50% off, and misses). The worst was four times too high, in a perfect layer that left its fragments no free site, and 3 more layers gave no value. The 10 chances that a precursor reacts at a collision were 4.2 decades off, too high in 8, which misses, and is no better than guessing one value for all (rev-vdW-DF2 was 4.0 decades off, too high in 8, and misses). About half of those references are our estimates from the dose that saturates a face, whereas the calculation is for its best site. The 12 chances that H₂ or CH₄ reacts at a collision with a metal were 1.6 decades off, too high in 12, which passes (rev-vdW-DF2 was 1.0 decades off, too high in 10, and passes). The 43 full layers' densities were 27% off, which misses. On metals the outcome was right for 42 of 43 molecules that react on heating, and 18 of 27 that leave whole, which misses. Another 5 of its slowest cases hadn't ended. No rate was checked for a precursor of Mo, Ru or Hf, on a native oxide, or for any precursor on a layer.", "Of 30 random early layers that were searched again, twice as hard and from another seed, 28 (nine on conductors) were compared in r²SCAN+rVV10, as the other two had since been given another form. The full layer's count changed in 10 (36%), by one molecule in seven and by two in three, so its density is rough. At the same coverage the mean energy of adding moved by 0.05 eV on average (4% of its mean size), either way. The first molecule's moved by over 0.1 eV in five, and by 0.69 eV (32%) at most.", "This is one patch of 1.5 nm² of one glass, whose sites differ from each other and from other patches'. It has strained small rings, and hollows about 5 Å deep. Its highest filled level lies at its back.", "Every molecule takes one form, that of the first on the clean face, and counts only if it lies about as close to the face as that. Later reactions, such as further bonds to the face or cross-links, are left out, as are the barriers to adding each molecule. The cell holds a whole number of molecules, so the density comes in steps of 0.69 per nm². A real layer has disorder and gaps that so small a cell can't show.", "Energies are electronic ones, extrapolated to no smearing, with no zero-point, thermal or entropy terms and no spin–orbit coupling. They hold for this slab and coverage, and the slab's size wasn't varied for this case.", "These are calculated steps on ideal slabs, and no forecast of whether or where a film grows, even where the methods agree. A rule that we built on such steps called 22 of 50 published cases of selective deposition rightly (44%), where always saying “no selectivity” gets 25.", "The fluorinated SiO₂ slab isn't in its lowest form. The values here count from the slab as it was prepared, unless they say otherwise."], "doubts": ["Some of these results are doubtful; see the notes after them."], "coverages": {"about": "An energy of adding is the equation's, for each molecule that was added since the row before, and is negative where that is favourable. Heights are those of each molecule's top atom above the clean face's four highest heavy atoms. The hidden share and the widest opening (a circle's diameter) are of the molecules' van der Waals spheres, seen from straight above. The spacing is the mean distance to the nearest molecule's foot. Charges are Bader's, for each molecule's largest fragment. All but the energies are r²SCAN+rVV10's.", "in_order": [{"molecules": 0, "per_nm2": 0.0, "dipole_e_Å": -0.89, "levels_from_the_vacuum_eV": {"highest_filled": -8.85, "lowest_empty": -2.35}}, {"molecules": 1, "per_nm2": 0.7, "is": "the full layer", "energy_of_adding_eV": {"r²SCAN+rVV10": -2.3, "rev-vdW-DF2": -2.08, "optB88-vdW": -2.43, "HSE06-D3(BJ)": -2.43, "ωB97M-V": -2.37}, "bonds_to_the_face": {"Si–O": {"for_each_molecule": 1.0, "mean_Å": 1.66}}, "heights_Å": [2.3], "spacing_Å": 12.0, "hidden_share": 0.35, "widest_opening_Å": 6.2, "charge_e": 0.9, "dipole_e_Å": -0.45, "levels_from_the_vacuum_eV": {"highest_filled": -5.85, "lowest_empty": -1.73}}, {"molecules": 2, "per_nm2": 1.4, "is": "one more than the full layer", "bonds_to_the_face": {"Si–O": {"for_each_molecule": 1.0, "mean_Å": 1.66}}, "heights_Å": [2.5, 3.9], "spacing_Å": 4.3, "hidden_share": 0.64, "widest_opening_Å": 3.9, "charge_e": 0.88, "dipole_e_Å": 0.0, "levels_from_the_vacuum_eV": {"highest_filled": -5.4, "lowest_empty": -1.16}}]}, "full_layer": {"criterion": "By our own criterion the layer is full once further molecules would each gain over 1.5 eV less than the first, on average. That includes 1.0 eV, as its first molecule lies deeper than in the separate calculation on the clean face. The rest is the least limit that we use.", "molecules": 1, "per_nm2": 0.7, "count_by_each_method_among_the_listed_coverages": {"r²SCAN+rVV10": 1, "rev-vdW-DF2": 1, "optB88-vdW": 1, "HSE06-D3(BJ)": 1, "ωB97M-V": 1}}, "values": [{"quantity": "the energy of adding the first molecule", "eV": {"r²SCAN+rVV10": -2.3, "rev-vdW-DF2": -2.08, "optB88-vdW": -2.43, "HSE06-D3(BJ)": -2.43, "ωB97M-V": -2.37}, "agreement": "The slab's 5 methods with dispersion agree on the sign, and span 0.35 eV, or 15% of r²SCAN+rVV10's value."}], "structure": {"about": "The full layer as r²SCAN+rVV10 relaxed it, in Å, without the hydrogens on carbon. The vacuum lies along +z.", "cell_in_the_plane": [[12.05, 0.0], [-0.18, 12.04]], "molecules": ["Si 3.64 5.80 15.22; C 2.78 4.91 16.61; C 4.74 4.65 14.28; C 4.58 7.27 15.87; C 1.20 11.23 17.10; N 0.27 10.36 16.41; C -1.02 10.23 17.08"], "atoms_of_the_face_that_they_are_bonded_to": "Si 0.64 9.31 15.16; O 2.50 6.36 14.14"}, "notes_on_the_results": {"doubts": ["By r²SCAN+rVV10 this form wouldn't be taken up in 100 s at 100 Pa and then stay for a second, between 100 and 300 °C, so the layer may not form.", "The layer that we call full hides 35% of the face, not counting the face's own groups, and has an opening 6.2 Å wide. One more molecule can be added, and only our criterion on its energy stops the layer there.", "Its first molecule's energy is -2.30 eV in r²SCAN+rVV10, where the separate calculation of its reactions on the clean face gave -1.21, at another site or in another pose or cell."]}, "run_times": ["search for a layer's packing with the learned potential PET-MAD and D3(BJ), 3 runs (117 to 161 atoms): 379 to 700 s each on 32 vCPUs (AMD EPYC, Intel Xeon).", "r²SCAN+rVV10 relaxation, with the learned potential PET-MAD choosing the steps, 2 runs (95 atoms): 19 to 180 s each on 16 vCPUs (AMD EPYC).", "r²SCAN+rVV10 single point, with a search for lower electronic states, 4 runs (95 to 139 atoms): 40 to 62 s each on 16 vCPUs (AMD EPYC).", "anneals by molecular dynamics, and relaxations with a learned potential, and not DFT, 2 runs (117 to 139 atoms): 154 to 191 s each on one shared H100.", "r²SCAN+rVV10 start of a relaxation, with the learned potential PET-MAD choosing the steps, 10 runs (117 to 139 atoms): 37 to 182 s each on 16 vCPUs (AMD EPYC, Intel Xeon).", "r²SCAN+rVV10 relaxation of a molecule in the DFT code, with the learned potential PET-MAD choosing the steps (22 atoms): 67 s on 8 vCPUs (AMD EPYC).", "r²SCAN+rVV10 single point of a molecule in the DFT code, with a search for lower electronic states (22 atoms): 70 s on 8 vCPUs (AMD EPYC).", "rev-vdW-DF2 single point, with a search for lower electronic states, 4 runs (95 to 139 atoms): 36 to 103 s each on 16 vCPUs (AMD EPYC, Intel Xeon).", "optB88-vdW single point, with a search for lower electronic states, 4 runs (95 to 139 atoms): 30 to 67 s each on 16 vCPUs (AMD EPYC, Intel Xeon).", "HSE06-D3(BJ) single point, with a search for lower electronic states, 4 runs (95 to 139 atoms): 168 to 534 s each on 16 vCPUs (AMD EPYC, Intel Xeon).", "ωB97M-V single point, with a search for lower electronic states, 4 runs (95 to 139 atoms): 348 to 1,338 s each on 16 vCPUs (AMD EPYC, Intel Xeon).", "rev-vdW-DF2 single point of a molecule in the DFT code, with a search for lower electronic states (22 atoms): 32 s on 8 vCPUs (AMD EPYC).", "optB88-vdW single point of a molecule in the DFT code, with a search for lower electronic states (22 atoms): 32 s on 8 vCPUs (AMD EPYC).", "HSE06-D3(BJ) single point of a molecule in the DFT code, with a search for lower electronic states (22 atoms): 30 s on 16 vCPUs (AMD EPYC).", "ωB97M-V single point of a molecule in the DFT code, with a search for lower electronic states (22 atoms): 63 s on 16 vCPUs (AMD EPYC)."]}